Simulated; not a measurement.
{"formula": "V2WPd", "space_group": "Cmmm", "property": "electric field gradients and quadrupole couplings", "method": {"name": "r²SCAN", "program": "our DFT code", "known_error": "In our tests on 74 crystals, none a known magnet or with a U, 83 quadrupole couplings lay typically 10% from the measured ones, but small ones can be far off, and in four salts with nearly degenerate d orbitals Fe's Mössbauer splittings were mostly 1.6 to 3 times too large."}, "notes": ["The gradients are for atoms at rest. Vzz is the tensor's principal value of largest size. A coupling is the size of eQVzz/h, for the isotope's tabulated quadrupole moment Q (Stone, IAEA, INDC(NDS)-0833, 2021).", "Spin–orbit coupling is left out, which can move the gradients at and beside W. In our tests it moved some heavy elements' by next to nothing, and Bi's in Bi₂Se₃ by over half.", "The gradient at Pd is what is left of large parts that cancel. In our repeats of gradients over 0.3 × 10²¹ V/m² that passed our other checks, our DFT code's and VASP's sizes differed by over a quarter at 3 of 36 sites of Pd and 12 of 55 of Pt.", "We haven't compared a gradient at W with measurement, so the known error doesn't cover it.", "The gradients are those of the magnetic state, whose order, uneven filling of the orbitals or slight distortion can give a site a gradient or an asymmetry that the structure's symmetry forbids. Where it makes a site's atoms differ, the largest is given. An NQR line leaves out the hyperfine field of that order, which would split it.", "The remaining notes are on the crystal's structure and ground state.", "r²SCAN can give a metal moments that are too large, or that the real one lacks, and can choose the wrong order."], "caution": "Some of these results are doubtful; see the notes after them.", "structure": {"cell": {"a": 3.179, "b": 4.278, "c": 8.525}, "sites": [["V", "4k", 0, 0, 0.2529], ["W", "2b", 0.5, 0, 0], ["Pd", "2c", 0.5, 0, 0.5]], "relaxed_in": "r²SCAN", "starting_structure": "a calculated one from the Alexandria database"}, "values": {"sites": {"V": {"Vzz_1e21_V_per_m2": -1.39, "asymmetry": 0.37, "Vzz_axis": "along a", "isotope": "51V", "quadrupole_coupling_size_MHz": 1.75, "highest_NQR_line_MHz": 0.37}, "W": {"Vzz_1e21_V_per_m2": -7.03, "asymmetry": 0.17}, "Pd": {"Vzz_1e21_V_per_m2": -6.89, "asymmetry": 0.59, "isotope": "105Pd", "quadrupole_coupling_size_MHz": 110, "highest_NQR_line_MHz": 31.2}}}, "ground_state": {"method": "r²SCAN", "program": "our DFT code", "energy_above_hull_meV_per_atom": 66, "magnetic_order": "antiferromagnetic"}, "notes_on_the_results": {"notes": ["By Löwdin's projections, V's d orbitals hold 3.91 electrons, and dxy + dx²−y² − (dxz + dyz)/2 − dz² is −0.03, with z along the axis of Vzz. These counts move charge from anions to cations, so they compare only between sites with like neighbours, and to about 0.03 electron. A positive imbalance makes Vzz more positive, but uneven p orbitals, which aren't counted, often outweigh it.", "At W and Pd, a coarser mesh of k-points may change the gradient by up to a quarter, or by 0.04 × 10²¹ V/m² where it is small."]}, "run_times": {"this_property": ["Our DFT code, r²SCAN single point with electric field gradients, 2 runs (8 atoms, spin-polarised): 85 s (1,600 k-points) and 2.1 min (3,840 k-points) on 16 vCPUs (Intel Xeon).", "Our DFT code, r²SCAN single point (8 atoms, 2,352 k-points, spin-polarised): 84 s on 16 vCPUs (Intel Xeon).", "Together these used 78 vCPU-minutes."]}}